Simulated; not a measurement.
{"film": "amorphous In–Zn oxide (In:Zn = 1:1)", "defect": "one H in an oxygen vacancy", "series": "Single H atoms in oxygen vacancies in amorphous In–Zn oxide (In:Zn = 1:1), from site to site", "method": "Plane-wave PAW DFT in our DFT code, at the one k-point (¼, ¼, ¼) and at the film's own fixed lattice. r²SCAN found the structures, with the middle of a smooth cutoff at 330 eV in the searches and then at 540 eV. HSE06, DD-PBE0 and HISS are single points at those structures, at 510 eV. DD-PBE0 has 1/ε∞ = 0.248 of exact exchange, by the film's calculated ε∞, and HISS is a double range-separated hybrid. An even number of electrons was relaxed without spin, and then tested for a lower magnetic state in r²SCAN, but in the hybrids only at saddles with a narrow gap. \"HSE06, relaxed\" is no single point, but has each structure converged again in HSE06. At each charge DFT relaxed starting structures about the site, and for a full shell that stayed there a learned potential proposed more. The lowest form at the site was taken, which needn't be the lowest in the cell. Where hops were searched, it then settled, step by step, into any lower minimum that it reaches with its electrons kept, either over less than 0.2 eV or, if that minimum is no hop away, by a way no higher than its lowest hop. Values are for the settled form unless they say otherwise. Only forms with the H on metal were searched, and a hydroxyl beside trapped electrons may lie lower. Further electrons count as the defect's if a metal within 4.2 Å of the H has a good share of them, so their trap may be a new bond beside it. Some starts at −1 moved metals or an O by 1 to 3 Å to make room for one, and how fast such a form arises is unknown. The learned potential followed up only the first round of those starts, and only where that gave a new or lower form. A formation energy has the Fermi level at the conduction edge, counts O from ½O₂ and H from ½H₂ at rest, and has Kumagai and Oba's correction for a charge's images. A level (q/q′) is the Fermi level at which those charges tie. Levels are counted from the same method's conduction edge in the perfect cell, with its atoms at rest, so a negative one is in the gap and a positive one in the band. That edge is at Γ, from a 2×2×2 mesh. Electrons that spread over more than a quarter of the atoms are the band's, and give no value. Atoms' shares and charges, lengths and harmonic wavenumbers are r²SCAN's. A free energy adds the ideal gas and three modes for each atom that comes or goes, and no other change in the film's vibrations or edges. To see whether the glass itself had relaxed, each full shell's form was undone, with any missing O put back in the best of up to 25 holes. A form one hop away wasn't, and may include such a gain. It's the end of one of the lowest few hops, and others may end lower. In, Ga and Zn count as bonded to O within 2.65, 2.35 and 2.5 Å, and to H within 2.45, 2.2 and 2.25. A bond to O is broken or made if it passes that by 0.15 Å on both sides. Coordinates are in Å from the O, the vacant site, the H or the middle of two H.", "film's_making": "The film is modelled by 7 cubic, periodic and stoichiometric cells of 162 atoms, with no surface and no hydrogen of their own. A learned potential cooled each from a melt, at 10 K/ps from 1,900 to 700 K, at no pressure. 5 more of this film's cells were dropped for beginning to crystallise. r²SCAN relaxed the cells to zero pressure, though a cube keeps a shear stress of about 1 GPa, and aged them: it put a vacancy (neutral, and +2) or a proton at each O, or a hydride beside each metal atom, relaxed, undid that and relaxed again, and kept any form that was over 0.04 eV lower with no O–O or metal–metal bond. A wider search can still find lower ones. A sputtered or ALD film isn't made so, and its structure may differ.", "known_errors": "At 34 sites r²SCAN's search was repeated with twice the effort and another seed. Of their 60 forms, 49 kept their energy within 0.05 eV. Seven came out lower, by up to 0.4 eV (about 30% of r²SCAN's gap), and four higher, by up to 0.75. Forms in five compositions were relaxed again in cells eight times as large, in r²SCAN at the lower cutoff and with no new search. Some bare vacancies then gave their electrons to the band, and fell by 0.4 to 1.5 eV (30% of r²SCAN's gap or more), so the small cell can hold forms that a film wouldn't. They were all three neutral ones whose filled level lay within 0.3 eV of the conduction edge, three of 13 from there to 0.7, and seven of nine at +1 within 0.6, but none of 13 deeper forms. With electrons kept at the defect, 39 levels moved by 0.05 eV (root mean square; 4% of that gap), and 81 formation energies by 0.06, but 20 others, in which more than five atoms move over 0.5 Å, by 0.18 (15%). At the same structures, 16 r²SCAN levels differed in VASP by 0.04 eV, and 40 formation energies by 0.07 (root mean squares; 3 and 5% of the gap). From each method's conduction edge, 29 levels lay on average 0.57 eV higher in r²SCAN than in the RPA with G₀W₀'s edge, and 0.40 higher in HSE06 (19 and 14% of G₀W₀'s gap). DD-PBE0's and HISS's differed from the RPA's by 2 and 5% of it (root mean squares), though their gaps are 17% wider. Those tests were made before starts that rearrange the film were added at −1. With about twice the starts, that form's energy then stayed within 0.05 eV at 11 of 16 sites, fell at two, by up to 0.7 eV (about half of r²SCAN's gap), and rose at three, by up to 0.5. In cells eight times as large, 20 forms with two electrons trapped beside one H were relaxed again too. Five of the nine whose filled level lay over r²SCAN's conduction edge or within 0.3 eV of it gave them to the band, but none of 11 deeper ones. With their electrons kept, their levels moved by 0.05 eV (root mean square; 3% of r²SCAN's gap). ", "lab_check": "We found no measured thermodynamic level or formation energy of this defect in an amorphous film, so those and their trends with composition are unchecked. In crystalline ZnO, r²SCAN makes H on an O site a shallow donor, as is observed. Five of hydrogen's harmonic wavenumbers in crystalline ZnO and In₂O₃ were 5.3% from measured ones in r²SCAN (root mean square, with the stretches' anharmonicity taken out), which just misses our bar of 5%. This defect's two were 8% low and 5% high. HSE06's gap of amorphous InGaZnO₄ is 21% under measured ones, and DD-PBE0's and HISS's are 8 to 9% over.", "cell": {"atoms": "In36 Zn36 O90", "side_Å": 12.68, "film's_density_g/cm³": 6.32}, "site": "cell 3, site 123 (InZn3), an O that was chosen at random, apart from its cell's others", "that_O_in_the_perfect_film": {"its_metals_(and_how_many_O_each_has)": "Zn at 1.97 Å (4 O), Zn at 1.98 Å (4 O), Zn at 2.02 Å (5 O), In at 2.21 Å (6 O)", "Bader_charge_e": -1.29, "electron's_potential_energy_over_the_mean_at_O_eV": 0.19, "atoms_within_3.5_Å_xyz": "O 0.00 0.00 0.00; Zn -0.04 -1.81 -0.78; Zn 1.47 1.26 -0.43; Zn 0.92 -0.66 1.68; In -1.22 1.47 1.11; O 0.77 2.48 1.05; O -0.66 0.22 2.79; Zn -2.82 -0.37 -0.83; O 2.62 -1.29 0.57; O -1.80 -1.80 -1.62; O 1.40 -1.88 -2.14; O -3.01 0.19 1.02; O 0.58 -2.53 1.95; O 1.07 2.36 -2.05; O -1.58 2.86 -0.49; In -0.92 2.12 -2.49; O 3.12 0.63 -1.33"}, "cell's_gap_eV": {"r²SCAN": 0.83, "HSE06": 1.87, "DD-PBE0": 2.53, "HISS": 2.76, "HSE06, relaxed": 1.94}, "calculated_static_permittivity_in_the_correction": 14.6, "charges": [{"charge": "+1", "starting_structures": "25", "hydrogen_is": "H on metal", "hydrogen": [{"nearest_O_Å": 2.74, "its_metals": "Zn at 1.75 Å (3 O), Zn at 1.82 Å (4 O), Zn at 2.17 Å (4 O)", "Bader_charge_e": -0.47}], "from_the_chosen_site_Å": 0.26, "film's_change": {"furthest_move": "O by 1.12 Å", "move_over_0.5_Å": "1 O and 3 Zn", "bonds_broken": "1 In–O and 3 Zn–O", "bonds_made": "3 Zn–O"}, "atoms_within_3.5_Å_xyz": "H 0.00 0.00 0.00; Zn 1.09 1.29 -0.47; Zn 0.77 -0.51 1.57; Zn -0.39 -2.09 -0.40; In -1.55 1.71 1.21; O 0.48 2.49 1.03; O 2.41 -1.29 0.53; O -0.80 0.32 2.68; O 0.92 -1.81 -1.99; O 0.21 -2.36 1.66; O 2.70 0.65 -1.38; O -2.34 -2.08 -0.66; O 0.73 2.42 -2.04; O -3.08 0.34 1.01; Zn -3.16 -0.31 -0.79", "H's_wavenumbers_cm⁻¹": [1119, 936, 757], "formation_energy_eV": {"r²SCAN": 2.58, "HSE06": 2.52, "DD-PBE0": 2.81, "HISS": 3.05, "HSE06, relaxed": 2.54}, "of_which_the_images'_correction_in_r²SCAN_eV": 0.09, "to_add_for_a_free_energy_eV": {"for its H, against 0.05 bar of H₂": {"100 °C": 0.29}, "note": "Those two gases can't be in equilibrium together. In H₂, water sets a far lower potential for O, which wasn't calculated."}}, {"charge": "0", "starting_structures": "4, of which 2 gave electrons to the conduction band", "hydrogen_is": "H on metal", "hydrogen": [{"nearest_O_Å": 2.714, "its_metals": "Zn at 1.65 Å (3 O), Zn at 1.86 Å (3 O), Zn at 2.24 Å (4 O)", "Bader_charge_e": -0.44}], "trapped_electrons": {"of_the_highest_filled_level": "In with 4 O has 17% (and gains 0.43 e), In with 5 O has 10% (and gains 0.21 e)", "closest_of_those_metals": "In–In at 3.01 Å, against 3.12 in the perfect film"}, "from_the_chosen_site_Å": 0.29, "film's_change": {"furthest_move": "O by 3.10 Å", "move_over_0.5_Å": "1 O and 1 Zn", "bonds_broken": "1 In–O and 3 Zn–O", "bonds_made": "3 Zn–O"}, "trapped_electrons'_Kohn–Sham_level_eV": {"r²SCAN": 0.11, "HSE06": -0.36, "DD-PBE0": -0.99, "HISS": -0.87, "HSE06, relaxed": -0.39}, "formation_energy_eV": {"r²SCAN": 5.74, "HSE06": 5.71, "DD-PBE0": 5.72, "HISS": 6.17, "HSE06, relaxed": 5.69}}, {"charge": "−1", "starting_structures": "112, of which 93 gave electrons to the conduction band, 4 trapped their charge elsewhere in the film and 1 went to another place or bonding", "hydrogen_is": "H on metal", "hydrogen": [{"nearest_O_Å": 2.78, "its_metals": "Zn at 1.69 Å (3 O), Zn at 1.71 Å (4 O)", "Bader_charge_e": -0.45}], "trapped_electrons": {"of_the_highest_filled_level": "In with 4 O has 19% (and gains 0.76 e), Zn with 3 O has 15% (and gains 0.44 e)", "closest_of_those_metals": "In–Zn at 2.60 Å, against 3.28 in the perfect film"}, "from_the_chosen_site_Å": 0.47, "film's_change": {"furthest_move": "O by 2.54 Å", "move_over_0.5_Å": "5 O, 5 Zn and 1 In", "bonds_broken": "3 In–O and 6 Zn–O", "bonds_made": "2 In–O and 5 Zn–O"}, "atoms_within_3.5_Å_xyz": "H 0.00 0.00 0.00; Zn -0.20 -1.45 -0.85; Zn 0.88 -0.34 1.43; In -1.36 1.97 1.17; O -0.63 0.56 2.65; O 2.68 -0.92 0.44; Zn 1.15 2.50 -0.89; O -1.92 -1.29 -1.78; O 1.25 -1.47 -2.22; O 0.69 -2.23 1.79; O -2.79 0.49 0.87; Zn -3.00 0.17 -0.99; O 0.42 3.01 0.95; O 2.71 1.17 -1.49; O 0.08 -3.41 -0.66", "H's_wavenumbers_cm⁻¹": [1349, 1097, 626], "trapped_electrons'_Kohn–Sham_level_eV": {"r²SCAN": -0.42, "HSE06": -1.09, "DD-PBE0": -1.74, "HISS": -1.7, "HSE06, relaxed": -1.17}, "formation_energy_eV": {"r²SCAN": 5.8, "HSE06": 5.47, "DD-PBE0": 5.17, "HISS": 5.38, "HSE06, relaxed": 5.4}, "of_which_the_images'_correction_in_r²SCAN_eV": 0.06, "to_add_for_a_free_energy_eV": {"note": "Those two gases can't be in equilibrium together. In H₂, water sets a far lower potential for O, which wasn't calculated."}}], "level_(+1/−1)_from_the_conduction_edge_eV": {"r²SCAN": 1.61, "HSE06": 1.48, "DD-PBE0": 1.18, "HISS": 1.16, "HSE06, relaxed": 1.43}, "stable_charge_at_the_conduction_edge,_before_any_hop": {"r²SCAN": "+1", "HSE06": "+1", "DD-PBE0": "+1", "HISS": "+1", "HSE06, relaxed": "+1"}, "those_methods_agree_on_it": true, "formation_energy_of_this_site's_vacancy_with_no_H,_before_any_settling_elsewhere,_by_charge_eV": {"+2": {"r²SCAN": 2.68, "HSE06": 2.8, "DD-PBE0": 3.4, "HISS": 3.85, "HSE06, relaxed": 2.85}, "0": {"r²SCAN": 3.88, "HSE06": 3.74, "DD-PBE0": 3.75, "HISS": 4.21, "HSE06, relaxed": 3.73}}, "energy_of_filling_it_from_H₂,_for_each_H,_with_electrons_at_the_conduction_edge_eV": {"from charge 0 to +1": {"r²SCAN": -1.3, "HSE06": -1.23, "DD-PBE0": -0.93, "HISS": -1.16, "HSE06, relaxed": -1.19}, "from charge +2 to +1": {"r²SCAN": -0.09, "HSE06": -0.29, "DD-PBE0": -0.59, "HISS": -0.8, "HSE06, relaxed": -0.31}}, "notes": ["At charge 0, in r²SCAN, HSE06 and relaxed HSE06, the highest filled level lies over the conduction edge or within 0.6 eV of it, so in a larger cell the band may take its electrons.", "At charge −1, a start whose charge was trapped further off, and so doesn't count as this defect's, lay 0.6 eV lower in the search.", "At charge −1, the film doesn't go back once the defect is undone, but in r²SCAN stays 1.45 eV over where it began."], "note_on_the_runs": "A run of rough relaxations has up to four, with the time of all and the steps of the longest.", "run_times": ["rough r²SCAN relaxations of a search, in our DFT code, 20 runs (162 atoms): 57 to 542 s each on 8 vCPUs (AMD EPYC).", "relaxations with a learned potential, and not DFT (162 atoms): 7 s on one shared H100.", "rough r²SCAN relaxations of a search, in our DFT code, 43 runs (162 atoms): 193 to 4,263 s each on 4 vCPUs (AMD EPYC, AMD EPYC 9755, Intel Xeon).", "r²SCAN relaxation and single point, in our DFT code, 6 runs (162 atoms): 222 to 487 s each on 8 vCPUs (AMD EPYC, AMD EPYC 9755, Intel Xeon).", "single points in HSE06, DD-PBE0, HISS, with the search for lower states, in our DFT code, 2 runs (162 atoms): 47 to 51 s each on one H200.", "HSE06 relaxation and single point, in our DFT code, 2 runs (162 atoms): 19 to 20 s each on one H200.", "r²SCAN force constants by finite differences, in our DFT code, 3 runs (162 atoms): 265 to 324 s each on 8 vCPUs (AMD EPYC, AMD EPYC 9755).", "single points in HSE06, DD-PBE0, HISS, with the search for lower states, in our DFT code, 2 runs (162 atoms): 38 to 146 s each on one H100.", "HSE06 relaxation and single point, in our DFT code, 2 runs (162 atoms): 22 to 57 s each on one H100.", "the molecule O₂ in each method, in our DFT code (2 atoms): 44 s on one H200.", "the molecule H₂ in each method, in our DFT code (2 atoms): 56 s on one H200.", "single points in r²SCAN, HSE06, DD-PBE0, HISS, with the search for lower states, in our DFT code (162 atoms): 109 s on one H200.", "single points in HSE06, with the search for lower states, in our DFT code (162 atoms): 41 s on one H200."]}